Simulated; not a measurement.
{"reaction": "Sr(NEtMe)2 → Sr(NHMe)(NEtMe) + C2H4", "what": "Loss of an alkene from NEtMe in bis(ethylmethylamido)strontium, in the gas", "ligands": {"NEtMe": "ethylmethylamido", "NHMe": "methylamido"}, "about": "Each species is calculated as one uncharged molecule in vacuum, in its lowest form found, whatever its form in a real solid, liquid or vapour. Molecules are chosen to fill series, and some have never been made.", "series": ["Loss of an alkene from NEtMe in M(NEtMe)2, in the gas", "Loss of an alkene from X in SrX2, in the gas"], "method": {"program": "The DFT code, in Gaussian basis sets, with all electrons and scalar relativity (X2C).", "structures": "Shapes, conformers and spins were searched with the learned potential OrbMol-v2. The lowest few of each spin were then relaxed in PBE0-D3(BJ), which also gave the harmonic vibrations. That used x2c-TZVPPall on C and H, and the energies' basis on other atoms.", "energies": "Single points on those structures, each with a search for lower electronic states, in x2c-TZVPPall (quadruple zeta from K on) with added diffuse functions, and with no counterpoise correction. Open shells are unrestricted, and so is a singlet where that lowers it. Each species has the spin that is lowest in ωB97M-V, which is the main method. ωB97M(2) is a double hybrid.", "CCSD(T)": "On restricted Hartree–Fock orbitals, in x2c-TZVPPall, plus MP2's change on going to x2c-QZVPPall with added diffuse functions. Hf to Hg instead have cc-pwCVTZ-PP and cc-pwCVQZ-PP, with core potentials. The valence is correlated, with any shells just under it, and the rest is frozen. It isn't extrapolated to a complete basis.", "thermal_terms": "An ideal gas at 1 bar, of rigid rotors with PBE0-D3(BJ)'s unscaled harmonic vibrations. The entropy of modes under about 100 cm⁻¹ is damped by Grimme's formula. Only one conformer counts, so entropies and free energies of floppy molecules are rough. All the methods share these terms, and the spin–orbit shift.", "charges_and_bond_orders": "Intrinsic charges and spin populations come from the DFT code's own form of intrinsic atomic orbitals, and bond orders are Wiberg–Mayer indices in similar orbitals.", "spin_orbit_coupling": "Its shift is that of self-consistent two-component PBE0, in a triple-zeta basis with spin–orbit core potentials on heavy atoms. A light degenerate radical has its first-order lowering instead, and a free F, Cl or Br atom has its hydride's shift plus that lowering (an atom's from the DFT code's built-in PBE atom)."}, "check_against_measurements": "This kind of step is unchecked, as the check had no such case. On 16 measured enthalpies of reductive elimination (of H2, CH4, SiH4 or a halogen, mostly from groups 13 and 14), ωB97M-V is off by a mean of 11 kJ/mol (3.7%), and passes the marks that were set beforehand.", "check_of_the_search": "Of 139 random reactions that were searched again, with 2.5 times the effort and other random starts, 0 of 263 species and 2 of 32 saddles came out over 4 kJ/mol lower. The largest fall in a barrier was 41 kJ/mol (13%). The reaction enthalpies moved by a mean of 0.1 kJ/mol (0.04%). That leaves out 1 whose repeat hadn't ended.", "products_less_reactants": {"enthalpy_at_298_K_kJ_per_mol": {"ωB97M-V": 87.5, "PBE0-D3(BJ)": 103.1, "r²SCAN-D4": 94.0, "ωB97M(2)": 91.1, "CCSD(T)": 87.4}, "agreement": "The 5 values agree on its sign. They span 16 kJ/mol, or 18% of ωB97M-V's.", "its_parts_kJ_per_mol": {"ωB97M-V electronic energy": 97.1, "spin–orbit shift": 0.0, "PBE0-D3(BJ) zero-point energy": -13.4, "heating to 298 K": 3.8}, "PBE0-D3(BJ)_entropy_at_298_K_J_per_mol_K": 176, "ωB97M-V_Gibbs_energy_at_1_bar_kJ_per_mol": {"298 K": 35, "500 K": -1, "700 K": -37}, "D3(BJ)_dispersion's_part_of_PBE0's_value_kJ_per_mol": 11.3}, "barrier": {"path": "One step, in the reactant's spin, in which a hydrogen moves from the alkyl group's second carbon to the ligand's donor atom, whose bond to that group breaks. No other mechanism was searched, and one may be faster.", "no_result": "In 32 tries the learned potential OrbMol-v2 found no saddle point that joins these reactants and products. That doesn't show that there is none."}, "species": [{"species": "Sr(NEtMe)2", "name": "bis(ethylmethylamido)strontium", "formula": "C6H16N2Sr", "spin": "singlet", "starts_relaxed": {"by the learned potential": 44, "by DFT, until clearly higher": 3}, "in_PBE0-D3(BJ)": {"bonds_to_the_centre": [{"ligand": "NEtMe", "count": 2, "distances_Å": {"Sr–N": 2.303}, "bond_order": 0.35, "relaxed_force_constant_N_per_m": 149, "ligand's_intrinsic_charge_e": -0.92}], "angles_degrees": {"N–Sr–N": [123]}, "centre's_charge_e": {"intrinsic": 1.84, "Bader": 1.56}, "dipole_moment_D": 5.26, "highest_filled_level_eV": -4.59, "orbital_gap_eV": 3.3, "zero_point_energy_kJ_per_mol": 565.5, "entropy_at_298_K_J_per_mol_K": 486, "strongest_harmonic_infrared_bands_[cm⁻¹,km/mol]": [[1237, 195], [2878, 542], [2905, 516], [2921, 145], [3042, 235]], "atoms_Å": "Sr 0.000 0.000 0.000; C 0.902 0.820 -2.981; C -0.573 1.191 -2.992; N -1.204 0.908 -1.740; C -2.592 1.268 -1.782; H 1.450 1.391 -2.219; H 1.040 -0.254 -2.794; H 1.385 1.033 -3.936; H -1.053 0.651 -3.832; H -0.652 2.263 -3.264; H -3.083 1.053 -0.826; H -3.158 0.721 -2.559; H -2.755 2.342 -1.988; C 1.304 -1.271 2.654; C -0.134 -1.050 3.093; N -0.930 -0.476 2.052; C -2.279 -0.280 2.498; H 1.358 -1.962 1.801; H 1.913 -1.708 3.446; H 1.786 -0.323 2.377; H -0.538 -2.023 3.437; H -0.118 -0.415 4.002; H -2.353 0.398 3.369; H -2.895 0.159 1.705; H -2.776 -1.220 2.802"}}, {"species": "Sr(NHMe)(NEtMe)", "name": "(ethylmethylamido)(methylamido)strontium", "formula": "C4H12N2Sr", "spin": "singlet", "starts_relaxed": {"by the learned potential": 32, "by DFT, until clearly higher": 3}, "in_PBE0-D3(BJ)": {"bonds_to_the_centre": [{"ligand": "NHMe", "count": 1, "distances_Å": {"Sr–N": 2.275}, "bond_order": 0.37, "relaxed_force_constant_N_per_m": 163, "ligand's_intrinsic_charge_e": -0.95}, {"ligand": "NEtMe", "count": 1, "distances_Å": {"Sr–N": 2.306}, "bond_order": 0.35, "relaxed_force_constant_N_per_m": 144, "ligand's_intrinsic_charge_e": -0.92}], "angles_degrees": {"N–Sr–N": [128]}, "centre's_charge_e": {"intrinsic": 1.87, "Bader": 1.57}, "dipole_moment_D": 4.47, "highest_filled_level_eV": -4.63, "orbital_gap_eV": 3.34, "zero_point_energy_kJ_per_mol": 417.9, "entropy_at_298_K_J_per_mol_K": 442, "strongest_harmonic_infrared_bands_[cm⁻¹,km/mol]": [[461, 249], [2864, 131], [2877, 259], [2904, 287], [2935, 205]], "atoms_Å": "Sr 0.000 0.000 0.000; C -1.987 2.358 0.045; N -1.400 1.474 1.022; H -1.617 2.108 -0.973; H -1.740 3.426 0.171; H -3.084 2.299 -0.041; H -1.747 1.714 1.941; C 2.002 -2.136 -1.321; C 2.086 -2.511 0.150; N 1.258 -1.676 0.963; C 1.359 -2.054 2.343; H 2.339 -1.104 -1.489; H 2.633 -2.772 -1.943; H 0.977 -2.246 -1.702; H 1.816 -3.582 0.243; H 3.151 -2.461 0.452; H 0.727 -1.417 2.972; H 1.046 -3.098 2.530; H 2.388 -1.970 2.740"}}, {"species": "C2H4", "name": "ethylene", "formula": "C2H4", "smiles": "C=C", "spin": "singlet"}], "run_times": ["search over shapes, conformers and spins, with the learned potential OrbMol-v2, 3 runs (6 to 25 atoms): 14 to 199 s each on 4 vCPUs (AMD EPYC).", "PBE0-D3(BJ) relaxations and vibrations, in the DFT code, 2 runs (19 to 25 atoms): 170 to 250 s each on 8 vCPUs (AMD EPYC).", "single points in four functionals, with PBE0's charges and bond orders, in the DFT code, 2 runs (19 to 25 atoms): 90 to 135 s each on 8 vCPUs (AMD EPYC).", "PBE0-D3(BJ) relaxations and vibrations, in the DFT code (6 atoms): 10 s on 4 vCPUs (AMD EPYC).", "single points in four functionals, with PBE0's charges and bond orders, in the DFT code (6 atoms): 17 s on 4 vCPUs (AMD EPYC).", "PBE0 single points without and with spin–orbit coupling, in the DFT code, 2 runs (19 to 25 atoms): 7 to 9 s each on 8 vCPUs (AMD EPYC).", "CCSD(T) in a triple-zeta basis, and MP2 in a quadruple-zeta one, in the DFT code (25 atoms): 33 s on one H200.", "CCSD(T) in a triple-zeta basis, and MP2 in a quadruple-zeta one, in the DFT code (19 atoms): 599 s on 16 vCPUs (AMD EPYC).", "PBE0 single points without and with spin–orbit coupling, in the DFT code (6 atoms): 3 s on 4 vCPUs (AMD EPYC).", "CCSD(T) in a triple-zeta basis, and MP2 in a quadruple-zeta one, in the DFT code (6 atoms): 5 s on 4 vCPUs (AMD EPYC).", "search for the saddle point, with the learned potential OrbMol-v2 (25 atoms): 608 s on 4 vCPUs (AMD EPYC)."]}